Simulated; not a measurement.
{"formula": "KTlO2", "space_group": "R-3m", "property": "point defect", "of": {"defect": "Eu on Tl's site"}, "method": {"name": "r²SCAN supercell at one k-point, searched from several starting structures in PBEsol, corrected for its size, and set against HSE06's band edges", "program": "VASP 6.6.1, with our DFT code for the band edges and the permittivity, and pydefect 0.10.1 for the correction", "known_error": "Levels of a 4f shell weren't checked against measurement, but in r²SCAN Eu's lay 1.1 and 2.9 eV nearer the valence band, in two crystals, than an empirical model of spectra puts them; formation energies were 0.5 eV off for Schottky and Frenkel pairs, nearly all in halides, and a like calculation of neutral oxygen vacancies was 0.8 eV off."}, "notes": ["Charges from +2 to −2 were calculated, in a supercell of 64 atoms whose images lie 10.0 Å apart. There, at one mean-value k-point, away from Γ, VASP relaxed 17 defect structures with PBEsol, and then, with r²SCAN, the best at each charge that the defect held. A relaxation stops, often at its first step in the second functional, once it is predicted to gain under 4 meV more in the first or 8 meV in the second, and that gain is counted. One that runs out of steps may have up to 50 meV left. The size correction (after Kumagai and Oba) uses a static permittivity of 7.9 to 15.1 by axis.", "The band edges are HSE06's, by our DFT code, 2.1 eV apart. Aligned by the mean electrostatic potential, HSE06's valence-band top lies 0.64 eV below r²SCAN's, and its conduction-band bottom 0.15 eV above r²SCAN's, whose gap is 1.29 eV with the supercell's settings. These values leave out spin–orbit coupling, which narrows the ground state's gap by 0.05 eV. Unless it is said below, a deep level stays put while those edges move, so its depth changes by that edge's shift.", "Each charge's spin was set by Hund's rule. An electron that might trap itself beside it wasn't sought. Only the nearest neighbours are listed, so longer bonds may be left out.", "The remaining notes are on the crystal's structure and ground state.", "The gap in r²SCAN is typically 20 to 30% too narrow, by our tests."], "caution": "Some of these results are doubtful; see the notes after them.", "values": {"stable_charges": null, "transition_levels": null, "formation_energy_with_fermi_level_at_valence_band_top_eV": null, "formation_energy_with_fermi_level_in_mid_gap_eV": null}, "structure": {"cell": {"a": 3.449, "c": 18.302}, "sites": [["K", "3a", 0, 0, 0], ["Tl", "3b", 0, 0, 0.5], ["O", "6c", 0, 0, 0.232]], "relaxed_in": "r²SCAN", "starting_structure": "a calculated one from the Materials Project"}, "ground_state": {"method": "r²SCAN", "program": "our DFT code", "energy_above_hull_meV_per_atom": 0, "magnetic_order": "none"}, "notes_on_the_results": {"notes": ["The defect's levels aren't settled, since at a charge of −2 a run didn't finish or didn't settle.", "The study goes on without counting those runs of the defect, so none of the numbers below is settled. That leaves no calculated state at a charge of −2, though one there may be stable. It may lie far lower, so any formation energy below may be far too high, and any charge beyond those that were calculated is a guess. As the Fermi level rises through the gap, the defect's charge goes from +2 to +1, then 0. (+2/+1) lies 0.23 eV above the valence-band top and 1.85 eV below the conduction-band bottom. (+1/0) lies 0.86 eV above the valence-band top and 1.22 eV below the conduction-band bottom.", "At a charge of 0, with six unpaired electrons and 96% of the atoms' spin on one Eu, it has 6 O at 2.35 Å, where Tl had 6 O at 2.32 Å. At a charge of +1, with five unpaired electrons and 86% of the atoms' spin on one Eu, it has 6 O at 2.26 to 2.31 Å, where Tl had 6 O at 2.32 Å. At a charge of +2, with four unpaired electrons and 76% of the atoms' spin on one Eu, it has 6 O at 2.24 Å, where Tl had 6 O at 2.32 Å.", "Formation energy, not settled: 0.24 eV with the Fermi level in mid-gap (−0.85 eV at the valence-band top and 0.24 eV at the conduction-band bottom), under the conditions of growth that favour the defect most, with chemical potentials, counted from the elements at 0 K, of −5.85 eV for Eu and −0.33 eV for Tl, in equilibrium with solid KEuO₂ from the Materials Project. Where the energy is below zero, the defect would form until it had moved the Fermi level.", "At a charge of +1 the defect can capture an electron from the conduction-band bottom, which frees 1.22 eV. Its luminescence isn't settled, since its levels aren't, so these numbers are only for information. The atoms then move, by 1.4 amu^½ Å in mass-weighted distance, and give 0.55 eV to phonons, so the emission peaks at 0.66 eV. Of that relaxation, 0.26 eV is the correction for the cell's size, mostly for the ions' polarisation beyond it. The motion and its forces are only those within the cell. By the forces that set off that motion, the phonons' mean energy is 56 meV, and so the Huang–Rhys factor is 9.9. That makes the band 0.42 eV wide at half its height in the cold, and 0.47 eV at 300 K. The two states' parabolas cross 0.20 eV up, which is the classical barrier to capture without light. Any error in HSE06's gap passes into these energies.", "Where Eu has a partly filled d or f shell, its levels are less sure, since r²SCAN misplaces such a shell. Spin–orbit coupling is left out, though it is strong in the f shell of Eu. That near the valence-band top, and at so high a charge, (+2/+1) may not lie in the gap at all, given the error of the correction for the cell's size."]}, "run_times": {"this_property": ["Our DFT code, r²SCAN single point (4 atoms, 196 k-points): 5 s on 4 vCPUs (AMD EPYC).", "Our DFT code, HSE06 single point (4 atoms, 256 k-points): 10 s on 16 vCPUs (AMD EPYC).", "Our DFT code, r²SCAN single point with band energies (4 atoms, 432 k-points, bands at 4 k-points): 5 s on 4 vCPUs (AMD EPYC).", "Our DFT code, r²SCAN DFPT Γ-point phonons, permittivity and Born charges with their ground state (4 atoms, 432 k-points, further k-points of its own for the field's response): 13 s on 16 vCPUs (AMD EPYC).", "pydefect, finite-size charge corrections, 18 runs: 2 to 3 s each on 4 vCPUs, summing to 37 s.", "Its runs, timed or not, include those on the perfect crystal, and any on an element, but not those behind its hull of competing phases."]}}